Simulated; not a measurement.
{"formula": "KSb2", "space_group": "C2/m", "property": "shifts of the vibrations at Γ with pressure", "method": {"name": "harmonic modes at Γ, from force constants by displacements in r²SCAN+rVV10, in cells with 2% less and more volume, with the shape and atoms relaxed", "program": "The DFT code, with our own scripts for the modes and their slopes", "known_error": "In our tests on 14 insulators without moments, half of 62 measured slopes, all under 10 cm⁻¹ per GPa, were met within 0.4, and nine in ten within 1.1."}, "notes": ["A Grüneisen parameter is −d ln ν/d ln V, and a slope is that times the frequency over the bulk modulus, both at zero pressure and 0 K.", "Under 50 cm⁻¹ neither a Grüneisen parameter nor a slope counts as a value, since a small error in the forces can change them much.", "In our tests, two codes' Grüneisen parameters differed by up to 0.15 for lines above 170 cm⁻¹, and mostly by up to 0.4 for those from 90 to 150, and none under 90 was compared. For a line near 90 cm⁻¹ that pressure softens fast, they were −5.9 and −4.4.", "Polar modes are taken at their transverse frequencies.", "The cell's angles change too, so the axes' changes needn't add up to the volume's.", "The values leave out spin–orbit coupling."], "caution": "The crystal's structure or ground state is in some doubt; see the notes after the results.", "values": {"highest_mode_slope_cm-1_per_GPa": 1.6, "highest_mode_gruneisen_parameter": 0.19, "least_gruneisen_parameter_of_modes_from_50_cm-1": 0.0, "modes": [{"frequency_cm-1": 38, "symmetry": "Bu", "allowed_in": "infrared", "gruneisen_parameter": null, "slope_cm-1_per_GPa": null, "kinetic_energy_and_motion": "Sb 90%"}, {"frequency_cm-1": 48, "symmetry": "Bg", "allowed_in": "Raman", "gruneisen_parameter": null, "slope_cm-1_per_GPa": null, "kinetic_energy_and_motion": "Sb 70%, K 30%"}, {"frequency_cm-1": 49, "symmetry": "Ag", "allowed_in": "Raman", "gruneisen_parameter": null, "slope_cm-1_per_GPa": null, "kinetic_energy_and_motion": "Sb 91%; stretches Sb–Sb"}, {"frequency_cm-1": 75, "symmetry": "Au", "allowed_in": "infrared", "gruneisen_parameter": 3.1, "slope_cm-1_per_GPa": 11.3, "kinetic_energy_and_motion": "K 86%"}, {"frequency_cm-1": 78, "symmetry": "Ag", "allowed_in": "Raman", "gruneisen_parameter": 1.4, "slope_cm-1_per_GPa": 5.1, "kinetic_energy_and_motion": "Sb 61%, K 39%"}, {"frequency_cm-1": 79, "symmetry": "Bg", "allowed_in": "Raman", "gruneisen_parameter": 2.6, "slope_cm-1_per_GPa": 9.8, "kinetic_energy_and_motion": "K 70%, Sb 30%"}, {"frequency_cm-1": 86, "symmetry": "Bu", "allowed_in": "infrared", "gruneisen_parameter": 2.4, "slope_cm-1_per_GPa": 10.0, "kinetic_energy_and_motion": "K 86%"}, {"frequency_cm-1": 118, "symmetry": "Ag", "allowed_in": "Raman", "gruneisen_parameter": 1.8, "slope_cm-1_per_GPa": 9.9, "kinetic_energy_and_motion": "K 69%, Sb 31%"}, {"frequency_cm-1": 124, "symmetry": "Ag", "allowed_in": "Raman", "gruneisen_parameter": 1.4, "slope_cm-1_per_GPa": 8.4, "kinetic_energy_and_motion": "K 70%, Sb 30%"}, {"frequency_cm-1": 133, "symmetry": "Bu", "allowed_in": "infrared", "gruneisen_parameter": 1.8, "slope_cm-1_per_GPa": 11.2, "kinetic_energy_and_motion": "K 76%, Sb 24%"}, {"frequency_cm-1": 136, "symmetry": "Bg", "allowed_in": "Raman", "gruneisen_parameter": 0.0, "slope_cm-1_per_GPa": 0.2, "kinetic_energy_and_motion": "Sb 100%; stretches Sb–Sb"}, {"frequency_cm-1": 144, "symmetry": "Au", "allowed_in": "infrared", "gruneisen_parameter": 0.1, "slope_cm-1_per_GPa": 0.5, "kinetic_energy_and_motion": "Sb 100%; stretches Sb–Sb"}, {"frequency_cm-1": 160, "symmetry": "Ag", "allowed_in": "Raman", "gruneisen_parameter": 0.6, "slope_cm-1_per_GPa": 4.7, "kinetic_energy_and_motion": "Sb 93%; stretches Sb–Sb"}, {"frequency_cm-1": 167, "symmetry": "Ag", "allowed_in": "Raman", "gruneisen_parameter": 0.3, "slope_cm-1_per_GPa": 2.2, "kinetic_energy_and_motion": "Sb 94%; stretches Sb–Sb"}, {"frequency_cm-1": 170, "symmetry": "Bu", "allowed_in": "infrared", "gruneisen_parameter": 0.19, "slope_cm-1_per_GPa": 1.6, "kinetic_energy_and_motion": "Sb 99%; stretches Sb–Sb"}], "bulk_modulus_GPa": 21, "percent_change_of_axes_for_1_percent_of_volume": {"a": 0.47, "b": 0.14, "c": 0.4}}, "structure": {"cell": {"a": 14.058, "b": 4.257, "c": 7.056, "beta": 95}, "sites": [["K", "4i", 0.1325, 0, 0.1277], ["Sb", "4i", 0.1864, 0, 0.6307], ["Sb", "4i", 0.4471, 0, 0.3163]], "relaxed_in": "r²SCAN+rVV10", "starting_structure": "a calculated one from the Materials Project"}, "ground_state": {"method": "r²SCAN+rVV10", "program": "dft", "energy_above_hull_meV_per_atom": 0, "magnetic_order": "none"}, "notes_on_the_results": {"notes": ["A separate calculation of its harmonic spectrum, by frozen waves, found no imaginary mode at its own wavevectors.", "The remaining notes are on the crystal's structure and ground state.", "Only estimates put some other structures of this formula higher, so one may still be lower. They rest partly on a stored DFT result in the DFT code's r²SCAN, shifted by a fit to the scale of the DFT code's r²SCAN+rVV10, and partly on a structure that a learned potential relaxed, and DFT didn't.", "In r²SCAN+rVV10, a gap as narrow as this crystal's is often half the real one, or less."]}, "run_times": {"this_property": ["r²SCAN+rVV10 relaxation in a fixed cell, 9 runs (6 atoms, 200 k-points): from 6 s (1 step) to 17 s (5 steps) on 16 vCPUs (AMD EPYC), summing to 1.9 min.", "r²SCAN+rVV10 finite-difference Γ-point phonons with their ground state, 4 runs (6 atoms): from 51 s (120 k-points) to 2.7 min (432 k-points) on 16 vCPUs (Intel Xeon), summing to 8.4 min.", "Together these used 2.7 vCPU-hours."]}}